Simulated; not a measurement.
{"formula": "Sc4GeC2As", "space_group": "P-6m2", "property": "relaxed structure and formation energy", "method": {"name": "r²SCAN", "program": "dft", "known_error": "On alloys and other crystals with few anions or none in our tests, it missed measured formation enthalpies by 0.05 eV per atom and volumes by 1.5% on average. Its competing phases and elements may have used any of our builds. Put on one zero, their energies agreed within 0.13 meV per atom in nine of ten, but about one magnetic run in fifty ended in another state."}, "notes": ["A learned potential took the relaxation's first steps, and DFT finished it. No distortion of lower symmetry was looked for, except any that an order of spins or orbitals brings, so the crystal may be unstable against one.", "The hull is built from a list of measured and predicted phases of these elements, in the same method. Most of those were relaxed by a learned potential and then loosely by DFT, which in a few left the potential's cell as it was.", "In our tests the cohesive energies of 22 transition metals missed by 0.4 eV per atom on average, and a compound carries its elements' errors in proportion.", "The states at the Fermi level are averaged over about 0.1 eV.", "A label such as Sc1 counts that element's sites, in the structure's order.", "Our list of phases has no other structure of this formula, so none was compared."], "values": {"formation_energy_eV_per_atom": -0.864, "energy_above_hull_meV_per_atom": 85, "cohesive_energy_eV_per_atom": 5.63, "band_gap_eV": 0.0, "states_at_fermi_level_per_eV_per_atom": 0.19, "unenhanced_sommerfeld_coefficient_mJ_per_K2_per_mol_of_atoms": 0.44, "density_g_per_cm3": 4.42, "volume_Å3_per_atom": 16.49, "magnetic_order": "none", "dimensions_of_bonding": 3, "is_polar": false, "nearest_neighbours_Å": {"Sc–C": 2.29, "Sc–As": 2.83, "Sc–Ge": 2.97}, "neighbours": {"Sc1": "3 C at 2.29 Å, 3 As at 2.83 Å and 9 Sc (3 at 3.13 and 6 at 3.35 Å) [ScC₃As₃ octahedron, angles 73 to 96°]", "Sc2": "3 C at 2.29 Å, 3 Ge at 2.97 Å and 9 Sc (3 at 3.13 and 6 at 3.35 Å)", "Ge": "6 Sc at 2.97 Å", "C": "6 Sc at 2.29 Å", "As": "6 Sc at 2.83 Å"}, "shortest_distances_of_other_pairs_Å": {"Ge–Ge": 3.35}, "lowest_mixture_of_other_formulas": [{"formula": "Sc4Ge2C", "space_group": "I4/mmm", "share_of_atoms": 0.438, "formation_energy_eV_per_atom": -0.89, "structure_is_from": "OQMD"}, {"formula": "Sc3C4", "space_group": "P4/mnc", "share_of_atoms": 0.292, "formation_energy_eV_per_atom": -0.554, "structure_is_from": "the Materials Project"}, {"formula": "ScAs", "space_group": "Fm-3m", "share_of_atoms": 0.25, "formation_energy_eV_per_atom": -1.593, "structure_is_from": "the Materials Project"}, {"formula": "C", "share_of_atoms": 0.021}], "energy_above_that_mixture_meV_per_atom": 85}, "structure": {"cell": {"a": 3.35, "c": 13.566}, "sites": [["Sc", "2g", 0, 0, 0.3477], ["Sc", "2h", "1/3", "2/3", 0.1664], ["Ge", "1a", 0, 0, 0], ["C", "2i", "2/3", "1/3", 0.2567], ["As", "1d", "1/3", "2/3", 0.5]], "relaxed_in": "r²SCAN", "before_relaxation": {"source": "a calculated one from the Open Quantum Materials Database", "space_group": "P-6m2", "cell": {"a": 3.346, "c": 13.666}, "sites": [["Sc", "2g", 0, 0, 0.346], ["Sc", "2h", "1/3", "2/3", 0.1657], ["Ge", "1a", 0, 0, 0], ["C", "2i", "2/3", "1/3", 0.256], ["As", "1d", "1/3", "2/3", 0.5]]}}, "notes_on_the_results": {"notes": ["Through its 3 C and 3 As, Sc1 shares a face with 1 Sc, edges with 9 Sc, and corners with 9 Sc (Sc–C/As–Sc 140 to 180°). Through its 3 C, Sc2 shares edges with 3 Sc, and corners with 9 Sc (Sc–C–Sc 94 to 180°). That count leaves out Ge.", "The formation energy is relative to hcp Sc (ferromagnetic in r²SCAN, unlike the real metal; the moments lower that metal by about 40 meV per Sc atom), diamond Ge, graphite and black As (not its usual form).", "No lower state came from starting with parallel or opposed spins."]}, "run_times": {"relaxation_and_ground_state": ["The learned potential PET-MAD, first guess at the structure, which DFT may not use (8 atoms): 11 s on 4 vCPUs (AMD EPYC).", "r²SCAN single point, 9 runs (8 atoms): from 9 s (324 k-points, light settings) to 30 s (900 k-points) on 4 vCPUs, summing to 2.1 min.", "r²SCAN single point, 3 runs (16 atoms, spin-polarised, light settings): from 13 s (242 k-points) to 19 s (288 k-points) on 16 vCPUs (AMD EPYC), summing to 51 s.", "r²SCAN relaxation (8 atoms, 363 k-points, 7 steps): 16 s on 4 vCPUs (AMD EPYC).", "r²SCAN relaxation (8 atoms, 900 k-points, 5 steps): 14 s on 16 vCPUs (AMD EPYC).", "r²SCAN single point with band energies (8 atoms, 432 k-points, bands at 150 k-points): 30 s on 4 vCPUs (AMD EPYC).", "Together these used 30 vCPU-minutes."]}}